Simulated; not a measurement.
{"formula": "Al2MoF9", "space_group": "P-3m1", "property": "relaxed structure and formation energy", "method": {"name": "r²SCAN+U (U = 2.7 eV on Mo)", "program": "dft", "known_error": "On oxides and halides with a U in our tests, it missed measured formation enthalpies by 0.03 eV per atom and volumes by 1% on average. Its competing phases and elements may have used any of our builds. Put on one zero, their energies agreed within 0.13 meV per atom in nine of ten, but about one magnetic run in fifty ended in another state."}, "notes": ["A learned potential took the relaxation's first steps, and DFT finished it. No distortion of lower symmetry was looked for, except any that an order of spins or orbitals brings, so the crystal may be unstable against one.", "The hull is built from a list of measured and predicted phases of these elements, in the same method. Most of those were relaxed by a learned potential and then loosely by DFT, which in a few left the potential's cell as it was.", "The energies of the metals with a U, and of O₂, F₂ and Cl₂, each have a shift that is fitted to measured formation enthalpies.", "In our tests on fluorides of Cr and Co, the method favoured the metal's higher valence by about 0.2 eV per metal atom, which bears on the energy above the hull.", "A label such as F1 counts that element's sites, in the structure's order.", "The formation energy is relative to fcc Al, Mo's fitted energy and F₂'s fitted energy.", "Our list of phases has no other structure of this formula, so none was compared.", "Its gap is called direct or indirect in the zone of the magnetic cell, which is twice as large as the crystal's primitive cell and folds its bands.", "The gap in r²SCAN+U may be too narrow, but a U on Mo or W can also open a gap in a crystal that is really a metal.", "r²SCAN+U can choose the wrong magnetic order, or give one to a crystal that really has none."], "structure": {"cell": {"a": 5.275, "c": 6.665}, "sites": [["Al", "2d", "1/3", "2/3", 0.3507], ["Mo", "1a", 0, 0, 0], ["F", "3f", 0.5, 0, 0.5], ["F", "6i", 0.1753, 0.8247, 0.1913]], "relaxed_in": "r²SCAN+U (U = 2.7 eV on Mo)", "before_relaxation": {"source": "a calculated one, made by putting other elements into a structure from the Materials Project or the Crystallography Open Database and relaxing it with the learned potential PET-OMat", "space_group": "P-3m1", "cell": {"a": 5.371, "c": 6.71}, "sites": [["Al", "2d", "1/3", "2/3", 0.3506], ["Mo", "1a", 0, 0, 0], ["F", "3f", 0.5, 0, 0.5], ["F", "6i", 0.1762, 0.8238, 0.1905]]}}, "values": {"formation_energy_eV_per_atom": -3.49, "energy_above_hull_meV_per_atom": 32, "band_gap_eV": 4.98, "gap_is_direct": true, "least_direct_gap_eV": 4.98, "density_g_per_cm3": 3.32, "volume_Å3_per_atom": 13.38, "magnetic_order": "antiferromagnetic", "kind_of_order_is_decided_in_this_method": true, "net_moment_μB_per_formula_unit": 0.0, "dimensions_of_bonding": 3, "is_polar": false, "nearest_neighbours_Å": {"Al–F": 1.79, "Mo–F": 2.05}, "neighbours": {"Al": "6 F (3 at 1.79 and 3 at 1.82 Å) [AlF₆ octahedron]", "Mo": "6 F at 2.05 Å [MoF₆ octahedron, angles 85 to 95°]", "F1": "2 Al at 1.82 Å (180° apart)", "F2": "1 Al at 1.79 Å and 1 Mo at 2.05 Å (Al–F–Mo 178°)"}, "shortest_distances_of_other_pairs_Å": {"Al–Al": 3.64, "Al–Mo": 3.84}, "lowest_mixture_of_other_formulas": [{"formula": "AlF3", "space_group": "R-3c", "share_of_atoms": 0.667, "formation_energy_eV_per_atom": -3.886, "structure_is_from": "the Materials Project"}, {"formula": "MoF3", "space_group": "R-3c", "share_of_atoms": 0.333, "formation_energy_eV_per_atom": -2.795, "structure_is_from": "the Materials Project"}], "energy_above_that_mixture_meV_per_atom": 32}, "notes_on_the_results": {"notes": ["The lowest orders that were compared lie within 1 meV per magnetic atom of each other, so in this method the crystal would order only below about 10 K, if at all, unless other pairs of spins couple more strongly.", "Through its 6 F, Al shares corners with 3 Al (Al–F–Al 180°) and 3 Mo. Through its 6 F, Mo shares corners with 6 Al.", "Occupations of the d shells' natural orbitals, out of 1 for each spin, with U = 2.7 eV on Mo: Mo, majority 0.98 × 3, 0.21 × 2 and minority 0.19 × 2, 0.09, 0.08 × 2."]}, "run_times": {"relaxation_and_ground_state": ["r²SCAN+U single point, 4 runs (spin-polarised): from 11 s (12 atoms, 72 k-points, light settings) to 15 s (12 atoms, 288 k-points) on 4 vCPUs (AMD EPYC), summing to 52 s.", "r²SCAN+U single point, 3 runs (24 atoms, spin-polarised): from 6 s (36 k-points, light settings) to 13 s (144 k-points) on 16 vCPUs (AMD EPYC), summing to 25 s.", "r²SCAN+U relaxation (12 atoms, 72 k-points, spin-polarised, 5 steps): 13 s on 4 vCPUs (AMD EPYC).", "r²SCAN+U single point (12 atoms, 72 k-points, light settings): 7 s on 4 vCPUs (AMD EPYC).", "r²SCAN+U single point with band energies, 2 runs (24 atoms, 144 k-points, spin-polarised): 16 s (bands at 10 k-points) and 28 s (bands at 77 k-points) on 16 vCPUs (AMD EPYC).", "Together these used 23 vCPU-minutes."]}}